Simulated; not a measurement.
{"formula": "Ru3IrO8", "space_group": "Immm", "property": "thermal expansion", "method": {"name": "the quasi-harmonic approximation to first order (Grüneisen's relation), by finite displacements in r²SCAN", "program": "The DFT code for the forces and stresses, with our own scripts for the phonons and their sums", "known_error": "In our test of r²SCAN on 24 metals, mostly elements, the mean coefficient near 300 K was typically 10% from the measured one, and nine in ten were within 27%, while along an axis r²SCAN and PBEsol differed by up to 7 × 10⁻⁶/K in seven metals, and by 17 in a layered one."}, "notes": ["The phonons are frozen waves at one special wavevector, in a supercell of 24 atoms, with the crystal pulled and pushed by up to 0.8%.", "The wavevectors were chosen by the learned potential PET-OMat, which gives 5.0 × 10⁻⁶/K for the mean coefficient, on a structure that the potential relaxed and DFT didn't. In our tests such a set typically missed a denser one's mean coefficient by 1%, and one time in ten by 4%, and an axis by three times as much.", "The modes and the stiffness are kept as at 0 K, so above 300 K a real crystal's coefficient usually rises further than these do.", "The full quasi-harmonic approximation, which lets the crystal soften as it swells and here, as a simplification, takes each frequency as a straight line in the strain, is no surer than the first order.", "In our test, a finer set of wavevectors typically moved the Grüneisen parameter of a group of modes by under 0.1, but by up to 0.4, and its mean frequency by up to 6%.", "The listed modes are at the volume of 0 K, and their Grüneisen parameters are for pressure from all sides. A single mode's is less sure than a group's, above all at a low frequency.", "In a metal the axes are much less sure than their mean.", "Left out are defects, melting and other changes of phase, and any anharmonicity beyond the modes' shift with strain.", "The spins are held in their order of 0 K at every temperature, so the change of volume as that order is lost, as in Invar, is left out too, as is their heat capacity.", "Heat's excitation of an ion's low-lying d or f levels isn't calculated, so where such levels are unequally filled the axes can be far off.", "In our test of r²SCAN on magnetic metals, the mean coefficient was 1% too high for Fe, 18% too high for Co, 19% too low for Ni (against values from memory), and 2.4 times the measured one for Cr, which is near its Néel point.", "A mean coefficient is over the directions, and at one temperature unless a range is named. The bulk moduli are Reuss's bound. Those at 0 and 300 K are the static lattice's at those temperatures' volumes, so they have only the softening that comes from swelling. The modes are grouped by frequency, and their Grüneisen parameters are weighted by heat capacity. Those, the thermal pressures and any compliances are at the volume of 0 K with zero-point motion, and the mean coefficient is the thermal pressure over three times the modulus there.", "Wavevectors q are in the reciprocal axes of the conventional cell.", "The values leave out spin–orbit coupling.", "The remaining notes are on the crystal's structure and ground state.", "Without a U, r²SCAN can turn an insulating oxide or halide with moments into a metal.", "The magnetic orders were compared without spin–orbit coupling, which is strong on Ru, and can change which is lowest.", "r²SCAN can give a metal moments that are too large, or that the real one lacks, and can choose the wrong order."], "structure": {"cell": {"a": 6.259, "b": 6.347, "c": 6.341}, "sites": [["Ru", "2a", 0, 0, 0], ["Ru", "4f", 0.2507, 0.5, 0], ["Ir", "2b", 0, 0.5, 0.5], ["O", "4i", 0, 0, 0.3058], ["O", "4j", 0.5, 0, 0.3061], ["O", "8n", 0.2496, 0.1941, 0]], "relaxed_in": "r²SCAN", "starting_structure": "an ordered model of a disordered alloy, made by putting other elements into a structure from the Materials Project or the Crystallography Open Database and relaxing it with the learned potential PET-OMat"}, "values": {"mean_linear_expansion_at_300_K_1e-6_per_K": 4.5, "expansion_by_axis_at_300_K_1e-6_per_K": {"a": 1.1, "b": 6.0, "c": 6.4}, "thermal_pressure_by_axis_at_300_K_MPa_per_K": {"a": 2.9, "b": 3.5, "c": 3.7}, "compliances_at_0_K_per_TPa": {"S11": 2.28, "S22": 2.3, "S33": 2.25, "S12": -0.77, "S13": -0.77, "S23": 0.06}, "mean_linear_expansion_by_temperature_1e-6_per_K": {"100 K": 1.0, "200 K": 3.0, "300 K": 4.5, "400 K": 5.3, "500 K": 5.8, "700 K": 6.3, "1000 K": 6.6, "1300 K": 6.7}, "mean_linear_expansion_from_300_to_1000_K_1e-6_per_K": 6.0, "fully_quasi_harmonic_expansion_at_300_K_1e-6_per_K": 4.5, "mean_gruneisen_parameter_at_300_K": 1.23, "mean_frequency_by_third_of_the_modes_cm-1": {"lowest": 207, "middle": 422, "highest": 632}, "gruneisen_parameter_by_third_of_the_modes": {"lowest": 1.1, "middle": 1.0, "highest": 1.9}, "part_of_mean_expansion_by_third_of_the_modes_1e-6_per_K": {"lowest": 1.7, "middle": 1.2, "highest": 1.6}, "thermal_pressure_at_300_K_MPa_per_K": 3.5, "zero_point_swelling_percent_of_volume": 0.71, "volume_at_300_K_Å3_per_atom": 10.59, "density_at_300_K_g_per_cm3": 8.15, "static_bulk_modulus_GPa": 265, "bulk_modulus_at_0_K_GPa": 258, "bulk_modulus_at_300_K_GPa": 256, "heat_capacity_at_constant_pressure_at_300_K_J_per_K_mol_atoms": 18.0, "specific_heat_at_300_K_J_per_g_K": 0.347, "electrons_part_of_heat_capacity_J_per_K_mol_atoms": 0.3, "calculated_wavevectors": [{"at": "q = (1/2, 0, 1/2)", "modes_as_cm-1_and_gruneisen_parameter": [[113, 0.2], [131, 0.2], [141, 1.6], [165, 1.4], [192, 1.04], [219, 1.11], [228, 1.25], [235, 1.5], [248, 0.98], [261, 1.41], [262, 1.28], [285, 1.26], [308, 0.42], [310, 0.52], [359, 0.55], [366, 0.54], [388, 0.84], [392, 0.73], [407, 0.79], [415, 0.73], [509, 2.3], [521, 1.6], [545, 1.93], [546, 1.81], [549, 1.85], [550, 2.06], [587, 1.79], [600, 1.63], [635, 1.75], [637, 2.07], [646, 2.08], [650, 2.21], [658, 1.92], [680, 2.0], [688, 1.92], [701, 2.03]]}]}, "ground_state": {"method": "r²SCAN", "program": "dft", "energy_above_hull_meV_per_atom": 0, "magnetic_order": "ferrimagnetic"}, "notes_on_the_results": {"notes": ["No mode at these wavevectors has a negative Grüneisen parameter.", "In DFT the crystal has no imaginary mode at the wavevectors that were calculated for these numbers, near the volume that zero-point motion gives it. The electrons are smeared by 0.25 eV, which can hide an instability that comes from states near the Fermi level. The crystal is stable throughout the zone in the learned potential PET-OMat, on a structure that the potential relaxed and DFT didn't.", "A separate calculation of its harmonic spectrum, by frozen waves, found no imaginary mode at its own wavevectors."]}, "run_times": {"this_property": ["The learned potential PET-OMat, relaxation, and quasi-harmonic phonons in supercells (12-atom unit cell): 2.5 min on 4 vCPUs (AMD EPYC).", "r²SCAN single point, 92 runs (spin-polarised): from 13 s (12 atoms, 500 k-points) to 91 s (24 atoms, 108 k-points) on 16 vCPUs (AMD EPYC), summing to 69 min.", "Together these used 19 vCPU-hours."]}}